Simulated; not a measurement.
{"formula": "La11Pt4Ga9", "space_group": "Cmmm", "property": "relaxed structure and formation energy", "method": {"name": "r²SCAN", "program": "dft", "known_error": "On alloys and other crystals with few anions or none in our tests, it missed measured formation enthalpies by 0.05 eV per atom and volumes by 1.5% on average. Its competing phases and elements may have used any of our builds. Put on one zero, their energies agreed within 0.13 meV per atom in nine of ten, but about one magnetic run in fifty ended in another state."}, "notes": ["The values with spin–orbit coupling rest on a further run, with no atom moved. All the others leave it out.", "The hull is built from a list of measured and predicted phases of these elements, in the same method. Most of those were relaxed by a learned potential and then loosely by DFT, which in a few left the potential's cell as it was.", "In our tests the cohesive energies of 22 transition metals missed by 0.4 eV per atom on average, and a compound carries its elements' errors in proportion.", "The states at the Fermi level are averaged over about 0.1 eV.", "A label such as La1 counts that element's sites, in the structure's order.", "The formation energy is relative to double hcp La, fcc Pt and α-Ga.", "Our list of phases has no other structure of this formula, so none was compared."], "values": {"formation_energy_eV_per_atom": -0.852, "energy_above_hull_meV_per_atom": 65, "cohesive_energy_eV_per_atom": 4.66, "band_gap_eV": 0.0, "states_at_fermi_level_per_eV_per_atom": 0.54, "unenhanced_sommerfeld_coefficient_mJ_per_K2_per_mol_of_atoms": 1.27, "density_g_per_cm3": 8.02, "volume_Å3_per_atom": 25.34, "magnetic_order": "none", "formation_energy_with_spin_orbit_eV_per_atom": -0.842, "band_gap_with_spin_orbit_eV": 0.0, "states_at_fermi_level_with_spin_orbit_per_eV_per_atom": 0.53, "dimensions_of_bonding": 3, "is_polar": false, "nearest_neighbours_Å": {"Ga–Ga": 2.82, "Pt–Ga": 2.85, "La–Pt": 2.92, "La–Ga": 3.26}, "neighbours": {"La1": "8 Ga at 3.26 Å and 4 La (2 at 3.64 and 2 at 3.89 Å)", "La2": "4 Pt at 3.00 Å, 6 Ga (4 at 3.35 and 2 at 3.41 Å) and 6 La (2 at 3.89, 2 at 3.93 and 2 at 3.95 Å)", "La3": "8 Ga (4 at 3.26 and 4 at 3.58 Å) and 5 La (2 at 3.40, 1 at 3.64 and 2 at 3.89 Å)", "La4": "4 Pt at 3.06 Å, 6 Ga (4 at 3.31 and 2 at 3.38 Å) and 6 La (2 at 3.89, 2 at 3.93 and 2 at 3.94 Å)", "La5": "2 Pt at 2.92 Å (83° apart), 6 La (2 at 3.25 to 3.40 and 4 at 3.89 to 3.95 Å) and 6 Ga (2 at 3.27, 2 at 3.30 and 2 at 3.43 Å)", "Pt": "3 Ga (1 at 2.85, 1 at 2.94 and 1 at 3.21 Å) and 6 La (2 at 2.92, 2 at 3.00 and 2 at 3.06 Å)", "Ga1": "4 Pt at 3.21 Å and 8 La (4 at 3.38 and 4 at 3.41 Å)", "Ga2 and Ga3": "1 Ga at 2.82 to 3.04 Å, 1 Pt at 2.85 to 2.94 Å and 8 La at 3.26 to 3.58 Å"}, "shortest_distances_of_other_pairs_Å": {"Pt–Pt": 3.89}, "lowest_mixture_of_other_formulas": [{"formula": "La2Ga3", "space_group": "Cmcm", "share_of_atoms": 0.417, "formation_energy_eV_per_atom": -0.768, "structure_is_from": "Alexandria"}, {"formula": "LaPt", "space_group": "Cmcm", "share_of_atoms": 0.333, "formation_energy_eV_per_atom": -1.273, "structure_is_from": "the Materials Project"}, {"formula": "LaGa", "space_group": "Cmcm", "share_of_atoms": 0.25, "formation_energy_eV_per_atom": -0.69, "structure_is_from": "the Materials Project"}], "energy_above_that_mixture_meV_per_atom": 65}, "structure": {"cell": {"a": 14.381, "b": 21.763, "c": 3.886}, "sites": [["La", "2a", 0, 0, 0], ["La", "4g", 0.3053, 0, 0], ["La", "4i", 0, 0.1674, 0], ["La", "4i", 0, 0.3732, 0], ["La", "8p", 0.2362, 0.1758, 0], ["Pt", "8q", 0.1601, 0.3975, 0.5], ["Ga", "2c", 0.5, 0, 0.5], ["Ga", "8q", 0.0982, 0.2686, 0.5], ["Ga", "8q", 0.1481, 0.0698, 0.5]], "relaxed_in": "r²SCAN", "before_relaxation": {"source": "a guess, made by putting other elements into a known structure and scaling its cell", "space_group": "Cmmm", "cell": {"a": 14.659, "b": 21.968, "c": 3.71}, "sites": [["La", "2a", 0, 0, 0], ["La", "4g", 0.3103, 0, 0], ["La", "4i", 0, 0.1616, 0], ["La", "4i", 0, 0.3726, 0], ["La", "8p", 0.2481, 0.1687, 0], ["Pt", "8q", 0.1516, 0.3995, 0.5], ["Ga", "2c", 0.5, 0, 0.5], ["Ga", "8q", 0.1045, 0.2606, 0.5], ["Ga", "8q", 0.1436, 0.0714, 0.5]]}}, "notes_on_the_results": {"notes": ["DFT reaches this structure both by itself and after a learned potential has taken the relaxation's first steps. No distortion of lower symmetry was looked for, except any that an order of spins or orbitals brings, so the crystal may be unstable against one.", "No lower state came from starting with parallel spins."]}, "run_times": {"relaxation_and_ground_state": ["The learned potential PET-MAD, first guess at the structure, which DFT may not use (24 atoms): 15 s on 4 vCPUs (AMD EPYC).", "r²SCAN single point, 3 runs (24 atoms): from 45 s (56 k-points, light settings) to 1.9 min (24 k-points, spin-polarised) on 4 vCPUs (Intel Xeon), summing to 4.2 min.", "r²SCAN single point, 3 runs (24 atoms): from 24 s (56 k-points, spin-polarised, light settings) to 33 s (168 k-points) on 16 vCPUs (Intel Xeon), summing to 81 s.", "r²SCAN relaxation, 3 runs (24 atoms): from 35 s (24 k-points, 6 steps) to 97 s (90 k-points, 6 steps) on 16 vCPUs (Intel Xeon), summing to 3.3 min.", "r²SCAN single point with band energies (24 atoms, 90 k-points, bands at 94 k-points): 51 s on 16 vCPUs (Intel Xeon).", "r²SCAN single point with density of states (24 atoms, 32 k-points, 256-point k-mesh for the density of states): 43 s on 16 vCPUs (Intel Xeon).", "r²SCAN+SOC single point with density of states (24 atoms, 32 k-points, 256-point k-mesh for the density of states): 2.6 min on 16 vCPUs (Intel Xeon).", "Together these used 2.6 vCPU-hours."]}}